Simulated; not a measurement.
{"formula": "MnTe", "space_group": "P2_1/m", "property": "band gap", "method": {"name": "HSE06, without phonons or spin–orbit coupling, but for the values that name the coupling", "program": "dft", "known_error": "In our tests on eight chalcogenides of divalent manganese, HSE06 missed the measured gap by 0.3 eV on average, and was about 1 eV too narrow in the one oxide."}, "notes": ["That is with the moments along c, and is only an estimate, since a magnet's band edges may be other states in the two methods.", "Coordinates of k are in the reciprocal axes of the conventional cell.", "The remaining notes are on the crystal's structure and ground state.", "r²SCAN+rVV10 can choose the wrong magnetic order, or give one to a crystal that really has none."], "values": {"band_gap_eV": 1.32, "gap_type": "indirect", "valence_top_at": "zone-boundary point k = (0, 0, 0.5)", "conduction_bottom_at": "zone-boundary point k = (0.5, 0.5, 0)", "least_direct_gap_eV": 1.47, "least_direct_gap_at": "zone-boundary point k = (0, 0, 0.5)", "band_gap_with_spin_orbit_eV": 1.29}, "measured": ["Measured on MnTe (NiAs type, P63/mmc): band gap 1.3 eV.", "Measured on MnTe (P63/mmc): band gap 1.27 eV.", "Measured on MnTe (hexagonal, P63/mmc): optical gap 1.35 eV (80 K, optical absorption).", "Measured on MnTe (NiAs type, P63/mmc): smallest direct gap 1.3 eV (approximate)."], "structure": {"cell": {"a": 7.57, "b": 4.152, "c": 10.731, "beta": 100.41}, "sites": [["Mn", "2e", 0.0574, 0.25, 0.4139], ["Mn", "2e", 0.1959, 0.25, 0.7266], ["Mn", "2e", 0.6091, 0.25, 0.0822], ["Te", "2e", 0.5564, 0.25, 0.8256], ["Te", "2e", 0.7346, 0.25, 0.4822], ["Te", "2e", 0.968, 0.25, 0.1617]], "relaxed_in": "r²SCAN+rVV10", "starting_structure": "a calculated one from the Alexandria database"}, "ground_state": {"method": "r²SCAN+rVV10", "program": "dft", "energy_above_hull_meV_per_atom": 62, "band_gap_eV": 0.71, "band_gap_with_spin_orbit_eV": 0.68, "magnetic_order": "antiferromagnetic"}, "notes_on_the_results": {"notes": ["The gap with spin–orbit coupling is HSE06's, less the 0.03 eV that the coupling takes from the gap in r²SCAN+rVV10 on this structure.", "The remaining notes are on the crystal's structure and ground state.", "The crystal lies 62 meV per atom above another structure of this formula, one from our own calculations in space group P4/nmm.", "Another structure of this formula, a measured one (COD 1537607) in space group P6_3/mmc, lies 50 meV per atom below the crystal."]}, "run_times": {"this_property": ["HSE06 single point with band energies (12 atoms, 30 k-points, bands at 7 k-points, spin-polarised): 2.2 min on 16 vCPUs (Intel Xeon)."]}}